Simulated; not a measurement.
{"formula": "SrGa2GeO6", "space_group": "C2/c", "property": "orbital make-up of the electronic states", "method": {"name": "r²SCAN, with Löwdin's projections of the states", "program": "our DFT code", "known_error": "In our tests on 61 crystals, our DFT code and VASP agreed within 0.05 eV on a centre and 1 point on a share nine times in ten, but another choice of orbitals often changes a share by 10 to 60% of itself, and typically moves a centre by 0.1 eV, or by 0.3 for an early metal's d and 0.7 for a metal's p."}, "notes": ["Our DFT code projects the states on free atoms' orbitals, made orthogonal by Löwdin's method, and our own script averages over energy, so counts and shares are approximate.", "A shell's centre is the mean energy of the middle 80% of its filled states, over all its element's atoms, and its marks are the means around their 10% and 90% points. Its count includes its share of the bonds, so a formally empty shell has one too.", "What a shell has below the lowest energy that is counted, as in the 2s bands of N, O and F, is left out, so its count can be short.", "Energies are from the valence-band top, and states are counted down to −12 eV, or −17 for Ga 4s and Ge 4s. A shell may have gaps between its marks, so its centre is a mean and needn't be a level. Weight in a distant band can pull a mark far out, and the centre too.", "The shares of the highest filled and the lowest empty state are means over any states that are degenerate with them. Those within 0.3 eV can differ, since a flatter band nearby can outweigh that state.", "The empty d shell of Sr is projected on for the shares, and not for the counts.", "The d shell of Sr is wide enough to take in part of the neighbours' states, so its weight in the filled states can be too high.", "The remaining notes are on the crystal's structure and ground state.", "The gap in r²SCAN is typically 20 to 30% too narrow, by our tests."], "caution": "Some of these results are doubtful; see the notes after them.", "values": {"filled_shells": {"Ga 4s": {"electrons_per_atom": 0.5, "centre_eV": -5.52, "lower_mark_eV": -8.1, "upper_mark_eV": -3.0}, "Ga 4p": {"electrons_per_atom": 0.8, "centre_eV": -3.12, "lower_mark_eV": -5.3, "upper_mark_eV": -1.4}, "Ge 4s": {"electrons_per_atom": 0.5, "centre_eV": -7.39, "lower_mark_eV": -9.3, "upper_mark_eV": -4.8}, "Ge 4p": {"electrons_per_atom": 1.0, "centre_eV": -4.14, "lower_mark_eV": -5.8, "upper_mark_eV": -2.4}, "O 2p": {"electrons_per_atom": 5.0, "centre_eV": -2.12, "lower_mark_eV": -5.3, "upper_mark_eV": -0.6}}, "shares_within_0.3_eV_of_the_valence_band_top_percent": {"O 2p": 96, "Ga 4p": 1, "Sr 4d": 1, "the rest": 2}, "shares_within_0.3_eV_of_the_conduction_band_bottom_percent": {"Ga 4s": 25, "O 2p": 10, "Ge 4s": 8, "Ga 4p": 4, "Ge 4p": 1, "the rest": 52}, "shares_of_the_highest_filled_state_percent": {"O 2p": 98, "the rest": 2}, "shares_of_the_lowest_empty_state_percent": {"Ga 4s": 25, "Ge 4s": 8, "O 2p": 7, "Ga 4p": 3, "the rest": 56}}, "structure": {"cell": {"a": 11.063, "b": 9.209, "c": 6.373, "beta": 119.35}, "sites": [["Sr", "4e", 0, 0.1897, 0.25], ["Ga", "8f", 0.2007, 0.4432, 0.1574], ["Ge", "4e", 0, 0.8164, 0.25], ["O", "8f", 0.1065, 0.0767, 0.6799], ["O", "8f", 0.1064, 0.2736, 0.0155], ["O", "8f", 0.1655, 0.4298, 0.4138]], "relaxed_in": "r²SCAN", "starting_structure": "a calculated one from the Alexandria database"}, "ground_state": {"method": "r²SCAN", "program": "our DFT code", "energy_above_hull_meV_per_atom": 84, "magnetic_order": "none"}, "notes_on_the_results": {"notes": ["The rest of the states lies in shells that aren't named, such as most elements' outer s, or in no orbital, as between the atoms. At the conduction-band bottom it is so large that the named shells are a poor description. Most metals' empty p shells aren't projected on, so their neighbours' counts and shares take in part of that weight."]}, "run_times": {"this_property": ["Our DFT code, r²SCAN single point with density of states, 2 runs (20 atoms, 80 k-points, 810-point k-mesh for the density of states): 39 to 45 s each on 16 vCPUs (AMD EPYC).", "Of these, the runs added for the analysis of the shells (methods run: r²SCAN) used 10 vCPU-minutes.", "Of these, the runs added for the analysis of the band edges (methods run: r²SCAN) used 12 vCPU-minutes.", "A calculation may also rest on runs that weren't added for it."]}}